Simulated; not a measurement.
{"formula": "Ag2Zn(CO3)2", "space_group": "R-3", "property": "lattice thermal conductivity", "of": {"temperature_K": 600}, "method": {"name": "the phonons' Boltzmann equation with three-phonon, four-phonon and isotope scattering, and wave-like tunnelling between branches, on forces from r²SCAN", "program": "The DFT code, phono3py 4.13 and FourPhonon 1.3, with our own scripts for the force constants", "known_error": "In our tests near 300 K, some in PBEsol, crystals that were too anharmonic for this method or had imaginary modes came out at 0.3 to 4 times the measured value."}, "notes": ["The crystal is taken as perfectly ordered, and any mixing of its elements on one kind of site, as in a solid solution, would usually lower the conductivity, and greatly if their masses differ widely.", "Wavevectors q are in the reciprocal axes of the conventional cell.", "The remaining notes are on the crystal's structure and ground state.", "r²SCAN puts Cu's and Ag's filled d levels too high, so such a compound's gap is typically 0.8 to 1.5 eV too narrow, and can close."], "caution": "Some of these results are doubtful; see the notes after them.", "values": {"conductivity_W_per_m_K": null}, "structure": {"cell": {"a": 4.954, "c": 17.21}, "sites": [["Ag", "6c", 0, 0, 0.1937], ["Zn", "3a", 0, 0, 0], ["C", "6c", 0, 0, 0.4036], ["O", "18f", 0.0585, 0.2842, 0.5949]], "relaxed_in": "r²SCAN", "starting_structure": "a calculated one, made by putting other elements into a structure from the Materials Project or the Crystallography Open Database and relaxing it with the learned potential PET-OMat"}, "ground_state": {"method": "r²SCAN", "program": "dft", "energy_above_hull_meV_per_atom": 35, "magnetic_order": "none"}, "notes_on_the_results": {"notes": ["The conductivity isn't settled, since at 600 K the calculated widths of its phonons are on average 17.0% of their frequencies, counting none as over 100%, and we trust this perturbation theory only up to 8%. Without four-phonon scattering, whose calculated rates are unsure once they are so high, the mean width would be 9.6%. The fitted force constants give no imaginary phonon.", "The solution itself came to 0.86 W/(m K), as a mean over directions. That and the figures below may be far off, and count as no values. In our tests, crystals that were too anharmonic mostly came out at 0.4 to 0.9 times their measured conductivities, but CuI at 4 times. The force constants were fitted to the forces in 128 randomly displaced supercells, with Born charges found by perturbation theory with r²SCAN.", "By direction, the solution came to 1.01 W/(m K) in the plane of a and b, and 0.57 along c.", "The heat capacity is 3.19 MJ/(m³ K). In displacements as large as classical thermal motion's, the cubic forces are 20% of the harmonic ones. The strongest bonds set that figure, which says little of a loosely held atom. Over all the modes, most of which carry little heat, the phonons' widths are on average 17.0% of their frequencies, and would be 9.6% without four-phonon scattering. Four-phonon collisions make 49% of the scattering of those that carry the heat.", "Half of the heat is carried by phonons below 52 cm⁻¹, and nine tenths below 687, in a spectrum that reaches 1509 and whose widest gap runs from 341 to 686. Half is carried by free paths of over 1.2 nm, in modes that hold 1.9% of the heat capacity. Half is carried by phonons that are faster than 1.9 km/s, and half by those that live longer than 0.71 ps. These medians follow whichever modes still carry the heat, so more scattering can raise them.", "By frequency, in steps of 200 cm⁻¹ from zero, the shares of the heat are 82, 8, 0, 2, 0, 0, 3 and 5%. By branch, counted from the lowest at each wavevector, the first 6 carry 23, 23, 13, 3, 2 and 2%, and the other 27 together 34%.", "These are the 8 modes with the largest shares of the heat on this mesh of 729 wavevectors, each with its number of equivalent wavevectors, its frequency, speed and lifetime, and their joint share: branch 2 at q = (1/9, 0, 0), ×6, 23 cm⁻¹, 2.6 km/s, 3.7 ps, 4.2%; branch 3 at q = (1/9, 0, 0), ×6, 46 cm⁻¹, 4.5 km/s, 1.1 ps, 3.7%; branch 2 at q = (0, 1/9, 1/3), ×6, 22 cm⁻¹, 2.3 km/s, 4.8 ps, 3.5%; branch 3 at q = (0, 0, 1/3), ×2, 28 cm⁻¹, 4.2 km/s, 3.6 ps, 2.8%; branch 1 at q = (0, 1/9, 1/3), ×6, 20 cm⁻¹, 2.2 km/s, 3.9 ps, 2.6%; branch 3 at q = (1/9, 0, 1/3), ×6, 49 cm⁻¹, 4.2 km/s, 0.99 ps, 2.4%; branch 1 at q = (1/9, 0, 1/3), ×6, 23 cm⁻¹, 2.3 km/s, 2.5 ps, 1.8%; branch 1 at q = (1/9, 0, 0), ×6, 12 cm⁻¹, 1.7 km/s, 3.3 ps, 1.6%. The modes nearest Γ also stand for the longer waves that the mesh misses, so their shares, and those of the lowest frequencies, depend on the mesh. The four-phonon rates are sampled at random, so the lifetime and share of a mode that is scattered mostly that way can be far off.", "It would be 45% higher without four-phonon scattering, the same with one isotope of each element, and the same by relaxation times, which treat every collision as resisting the flow. Tunnelling between modes gives 63% of it, or 0.54 W/(m K), which is left out of the shares of the heat above. Our own correction for the longest sound waves, which phono3py's mesh samples poorly, gives 4% of the conductivity. In grains of 100 nm, whose walls scatter every phonon, it is 0.85 W/(m K), or 99% as much. That includes 0.54 W/(m K) of tunnelling, which was calculated again with the walls' scattering added to the modes' widths. Of the heat in those grains, tunnelling aside, half is carried below 52 cm⁻¹ and nine tenths below 690, and the lowest three branches carry 58%. With tunnelling, the conductivity within such a grain is 1.00 W/(m K) along a, 1.00 along b and 0.56 along c. Tunnelling isn't calculated again for the mean values without four-phonon scattering and with one isotope of each element, but is held at 0.54 W/(m K).", "By the fitted force constants, the lowest optical mode at Γ is 67 cm⁻¹, moving the atoms mostly along c, with 96% of its kinetic energy on Ag; and the lowest mode of the waves that double the cell, at q = (0, 0, 3/2), is 30 cm⁻¹, moving the atoms mostly perpendicular to c, with 37% of its kinetic energy on Ag, 30% on O and 26% on Zn. Under 40 cm⁻¹ the fit can be off by tens of cm⁻¹, and can hide a weak instability. A mode can be low because its atoms are heavy, so these shares needn't show which atom is held most loosely.", "At 600 K its phonons are strongly damped. Heat then also shifts their frequencies, which is left out, and can change the value by a third or more.", "A separate calculation of its harmonic spectrum, by frozen waves, found no imaginary mode at its own wavevectors."]}, "run_times": {"this_property": ["Drawing of randomly displaced supercells: 1 s on 4 vCPUs (AMD EPYC).", "r²SCAN single point, 66 runs: from 8 s (33 atoms, 12 k-points) to 25 s (44 atoms, 12 k-points) on 4 vCPUs (AMD EPYC), summing to 20 min.", "r²SCAN single point, 66 runs: from 6 s (55 atoms, 12 k-points) to 15 s (44 atoms, 24 k-points) on 16 vCPUs (AMD EPYC), summing to 11 min.", "r²SCAN DFPT permittivity and Born charges with their ground state (11 atoms, 196 k-points, further k-points of its own for the field's response): 15 s on 16 vCPUs (AMD EPYC).", "phono3py and FourPhonon, phonon Boltzmann transport with three-phonon scattering and randomly sampled four-phonon processes, after a fit of force constants to given forces (11 atoms, 729 three-phonon q-points): 3.7 min on 16 vCPUs (AMD EPYC).", "Together these used 5.3 vCPU-hours."]}}